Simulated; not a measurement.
{"formula": "BaNiScSe3", "space_group": "C2/m", "property": "altermagnetism and spin splitting", "method": {"name": "r²SCAN", "program": "dft", "known_error": "Its classing of a given order agreed with a second analysis for all 137 antiferromagnets in our tests, so it is as sure as the calculated order and structure."}, "notes": ["The remaining notes are on the crystal's structure and ground state.", "Without a U, r²SCAN can turn an insulating sulfide or selenide with moments into a metal, as r²SCAN did GaV₄S₈ in our tests, though most such metals had no gap in HSE06 either.", "r²SCAN can give a metal moments that are too large, or that the real one lacks, and can choose the wrong order."], "caution": "The crystal's structure or ground state is in some doubt; see the notes after the results.", "structure": {"cell": {"a": 13.941, "b": 4.041, "c": 10.171, "beta": 91.07}, "sites": [["Ba", "4i", 0.2534, 0, 0.2525], ["Ni", "4i", 0.4705, 0, 0.7601], ["Sc", "2a", 0, 0, 0], ["Sc", "2c", 0, 0, 0.5], ["Se", "4i", 0.0648, 0, 0.7498], ["Se", "4i", 0.3701, 0, 0.9464], ["Se", "4i", 0.3734, 0, 0.5595]], "relaxed_in": "r²SCAN", "starting_structure": "a calculated one from the Open Quantum Materials Database"}, "values": {"is_altermagnet": false, "largest_spin_moment_within_a_sphere_μB": 0.85}, "ground_state": {"method": "r²SCAN", "program": "dft", "energy_above_hull_meV_per_atom": 40, "magnetic_order": "antiferromagnetic", "kind_of_order_is_decided_in_this_method": false}, "notes_on_the_results": {"notes": ["In the calculated order, spins are parallel out to 4.93 Å, and opposed in all of the Ni–Ni pairs at 5.37 Å and in none at 6.38 Å. The real crystal's pattern can be another.", "It isn't an altermagnet, since a translation takes one spin's atoms to the other's, which makes the two spins' bands the same at every k-point. None of the orders that were searched is one.", "The remaining notes are on the crystal's structure and ground state.", "The crystal's relaxation began in space group Cmcm with 12 atoms in the primitive cell, and didn't keep that symmetry.", "The magnetic order is undecided, since the lowest states are too close to rank with confidence."]}}